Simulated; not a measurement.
{"formula": "CuAg5Zn2", "space_group": "Amm2", "property": "relaxed structure and formation energy", "method": {"name": "r²SCAN", "program": "dft", "known_error": "On alloys and other crystals with few anions or none in our tests, it missed measured formation enthalpies by 0.05 eV per atom and volumes by 1.5% on average. Its competing phases and elements may have used any of our builds. Put on one zero, their energies agreed within 0.13 meV per atom in nine of ten, but about one magnetic run in fifty ended in another state."}, "notes": ["A learned potential took the relaxation's first steps, and DFT finished it. No distortion of lower symmetry was looked for, except any that an order of spins or orbitals brings, so the crystal may be unstable against one.", "The hull is built from a list of measured and predicted phases of these elements, in the same method. Most of those were relaxed by a learned potential and then loosely by DFT, which in a few left the potential's cell as it was.", "In our tests the cohesive energies of 22 transition metals missed by 0.4 eV per atom on average, and a compound carries its elements' errors in proportion.", "The states at the Fermi level are averaged over about 0.1 eV.", "A label such as Ag1 counts that element's sites, in the structure's order.", "The formation energy is relative to fcc Cu, fcc Ag and hcp Zn.", "Our list of phases has no other structure of this formula, so none was compared."], "structure": {"cell": {"a": 4.57, "b": 5.667, "c": 9.713}, "sites": [["Cu", "2a", 0, 0, 0], ["Ag", "2b", 0.5, 0, 0.3332], ["Ag", "4d", 0, 0.2452, 0.7536], ["Ag", "4e", 0.5, 0.2476, 0.0785], ["Zn", "2a", 0, 0, 0.5023], ["Zn", "2b", 0.5, 0, 0.8375]], "relaxed_in": "r²SCAN", "before_relaxation": {"source": "a calculated one from the Open Quantum Materials Database", "space_group": "Amm2", "cell": {"a": 4.619, "b": 5.748, "c": 9.856}, "sites": [["Cu", "2a", 0, 0, 0], ["Ag", "2b", 0.5, 0, 0.3368], ["Ag", "4d", 0, 0.2453, 0.7542], ["Ag", "4e", 0.5, 0.2459, 0.0807], ["Zn", "2a", 0, 0, 0.5027], ["Zn", "2b", 0.5, 0, 0.84]]}}, "values": {"formation_energy_eV_per_atom": 0.019, "energy_above_hull_meV_per_atom": 65, "cohesive_energy_eV_per_atom": 2.63, "band_gap_eV": 0.0, "states_at_fermi_level_per_eV_per_atom": 0.24, "unenhanced_sommerfeld_coefficient_mJ_per_K2_per_mol_of_atoms": 0.56, "density_g_per_cm3": 9.69, "volume_Å3_per_atom": 15.72, "magnetic_order": "none", "dimensions_of_bonding": 3, "is_polar": true, "nearest_neighbours_Å": {"Ag–Zn": 2.73, "Cu–Ag": 2.77, "Ag–Ag": 2.78}, "neighbours": {"Cu": "8 Ag (2 at 2.77, 4 at 2.79 and 2 at 2.86 Å) and 4 Zn (2 at 2.78 and 2 at 2.83 Å) [anticuboctahedron]", "Ag1": "8 Ag (2 at 2.78, 4 at 2.81 and 2 at 2.84 Å) and 4 Zn (2 at 2.81 and 2 at 2.83 Å) [anticuboctahedron]", "Ag2": "2 Cu at 2.77 and 2.86 Å, 6 Ag at 2.78 to 2.89 Å and 4 Zn (2 at 2.80 and 2 at 2.81 Å) [anticuboctahedron]", "Ag3": "4 Zn (1 at 2.73, 2 at 2.80 and 1 at 2.89 Å), 6 Ag at 2.78 to 2.86 Å and 2 Cu at 2.79 Å [anticuboctahedron]", "Zn1": "10 Ag (4 at 2.80 and 6 at 2.81 Å) and 2 Cu at 2.83 Å [anticuboctahedron]", "Zn2": "10 Ag at 2.73 to 2.89 Å and 2 Cu at 2.78 Å [anticuboctahedron]"}, "shortest_distances_of_other_pairs_Å": {"Zn–Zn": 3.98}, "lowest_mixture_of_other_formulas": [{"formula": "Ag", "share_of_atoms": 0.525}, {"formula": "Cu5Zn8", "space_group": "I-43m", "share_of_atoms": 0.325, "formation_energy_eV_per_atom": -0.126, "structure_is_from": "the Materials Project"}, {"formula": "Ag2Zn", "space_group": "P-62m", "share_of_atoms": 0.15, "formation_energy_eV_per_atom": -0.038, "structure_is_from": "Alexandria"}], "energy_above_that_mixture_meV_per_atom": 65}, "notes_on_the_results": {"notes": ["No lower state came from starting with parallel spins."]}, "run_times": {"relaxation_and_ground_state": ["The learned potential PET-MAD, first guess at the structure, which DFT may not use (8 atoms): 12 s on 4 vCPUs (AMD EPYC).", "r²SCAN single point, 5 runs (8 atoms): from 13 s (240 k-points, light settings) to 40 s (756 k-points) on 4 vCPUs (AMD EPYC), summing to 1.8 min.", "r²SCAN relaxation, 2 runs (8 atoms): 11 s (300 k-points, 5 steps) and 16 s (756 k-points, 4 steps) on 16 vCPUs (AMD EPYC).", "r²SCAN single point with band energies (8 atoms, 360 k-points, bands at 283 k-points): 16 s on 16 vCPUs (AMD EPYC).", "Together these used 19 vCPU-minutes."]}}